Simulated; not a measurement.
{"series": "Ions by the loss of X from HfBrX, in the gas", "what_changes": "the ligand X", "about": "These values are gathered from the members' own records, and the series may have further members that aren't given here. A pair of members is compared in the methods that have both. The methods disagree on it if two put it in opposite orders, each by more than any stated margin, and it's otherwise too close to tell if one is within that margin. Signs are counted likewise. A percentage is null where the mean size is within the margin. Agreement between methods doesn't show that they're right.", "quantities": [{"quantity": "the threshold at 0 K of dissociative attachment, with the electron on what is lost, in eV", "methods_and_checks": ["A threshold is the least energy that an electron has to bring for the parts at rest, with no barrier or resonance calculated, and a negative one means that the step gives out energy. Single points in PySCF, in a triple-zeta basis with diffuse functions (quadruple zeta for CCSD(T)), on ωB97X-D3(BJ) structures, with a shared spin–orbit shift and, unless the value is vertical, zero-point energy. A member may never have been made. Each ion has the lowest form that any start reached. Other isomers weren't searched for, and may lie lower. Thresholds of attachment aren't checked against measurements."], "members": [{"member": "e⁻ + HfCpBr → HfBr + Cp⁻ (X = Cp)", "note": "The methods disagree on the spin of HfCpBr: the triplet is lower in r²SCAN-D4, by up to 0.04 eV. The relaxed HfCpBr is taken as the singlet in every method. In ωB97M-V, HfCpBr is a mixture of spins (⟨S²⟩ is 0.48, against 0.00 for a pure singlet), and no energy is corrected for that. Its own record has more doubts.", "ωB97M-V": 2.9, "PBE0-D3(BJ)": 3.02, "r²SCAN-D4": 3.08, "B2GP-PLYP-D3(BJ)": 2.96, "CCSD(T)": 2.83}, {"member": "e⁻ + HfClBr → HfBr + Cl⁻ (X = Cl)", "note": "In ωB97M-V, HfClBr is a mixture of spins (⟨S²⟩ is 0.17, against 0.00 for a pure singlet), and no energy is corrected for that. In the reference determinant of B2GP-PLYP-D3(BJ), HfBr is a mixture of spins (⟨S²⟩ is 0.94, against 0.75 for a pure doublet), which makes B2GP-PLYP-D3(BJ) less sure.", "ωB97M-V": 1.71, "PBE0-D3(BJ)": 1.77, "r²SCAN-D4": 1.86, "B2GP-PLYP-D3(BJ)": 1.77, "CCSD(T)": 1.67}, {"member": "e⁻ + HfBr2 → HfBr + Br⁻ (X = Br)", "note": "In ωB97M-V, HfBr2 is a mixture of spins (⟨S²⟩ is 0.19, against 0.00 for a pure singlet), and no energy is corrected for that. In the reference determinant of B2GP-PLYP-D3(BJ), HfBr is a mixture of spins (⟨S²⟩ is 0.94, against 0.75 for a pure doublet), which makes B2GP-PLYP-D3(BJ) less sure.", "ωB97M-V": 1.3, "PBE0-D3(BJ)": 1.36, "r²SCAN-D4": 1.45, "B2GP-PLYP-D3(BJ)": 1.41, "CCSD(T)": 1.24}, {"member": "e⁻ + HfBr(NMe2) → HfBr + NMe2⁻ (X = NMe2, dimethylamido)", "note": "In the reference determinant of B2GP-PLYP-D3(BJ), HfBr is a mixture of spins (⟨S²⟩ is 0.94, against 0.75 for a pure doublet), which makes B2GP-PLYP-D3(BJ) less sure.", "ωB97M-V": 3.6, "PBE0-D3(BJ)": 3.69, "r²SCAN-D4": 3.69, "B2GP-PLYP-D3(BJ)": 3.81, "CCSD(T)": 3.7}], "agreement": {"margin": 0.05, "all methods": {"on_each_member's_sign": {"agree": 4, "disagree": 0}, "on_each_pair's_order": {"agree": 6, "disagree": 0}}, "PBE0-D3(BJ) against ωB97M-V": {"on_each_member's_sign": {"agree": 4, "disagree": 0}, "on_each_pair's_order": {"agree": 6, "disagree": 0}, "mean_difference": 0.0825, "mean_absolute_difference_as_percent_of_the_mean_size": 3.5, "mean_absolute_difference_in_changes_between_members_as_percent_of_their_mean_size": 2.6}, "r²SCAN-D4 against ωB97M-V": {"on_each_member's_sign": {"agree": 4, "disagree": 0}, "on_each_pair's_order": {"agree": 6, "disagree": 0}, "mean_difference": 0.143, "mean_absolute_difference_as_percent_of_the_mean_size": 6.0, "mean_absolute_difference_in_changes_between_members_as_percent_of_their_mean_size": 3.3}, "B2GP-PLYP-D3(BJ) against ωB97M-V": {"on_each_member's_sign": {"agree": 4, "disagree": 0}, "on_each_pair's_order": {"agree": 6, "disagree": 0}, "mean_difference": 0.11, "mean_absolute_difference_as_percent_of_the_mean_size": 4.6, "mean_absolute_difference_in_changes_between_members_as_percent_of_their_mean_size": 6.2}, "CCSD(T) against ωB97M-V": {"on_each_member's_sign": {"agree": 4, "disagree": 0}, "on_each_pair's_order": {"agree": 6, "disagree": 0}, "mean_difference": -0.0175, "mean_absolute_difference_as_percent_of_the_mean_size": 2.8, "mean_absolute_difference_in_changes_between_members_as_percent_of_their_mean_size": 6.6}}}, {"quantity": "the threshold at 0 K of dissociative ionisation, in eV", "methods_and_checks": ["A threshold is the least energy that an electron has to bring for the parts at rest, with no barrier or resonance calculated, and a negative one means that the step gives out energy. Single points in PySCF, in a triple-zeta basis with diffuse functions (quadruple zeta for CCSD(T)), on ωB97X-D3(BJ) structures, with a shared spin–orbit shift and, unless the value is vertical, zero-point energy. A member may never have been made. Each ion has the lowest form that any start reached. Other isomers weren't searched for, and may lie lower. The check that follows covers only the members that are marked as within it. On 16 measured thresholds of dissociative ionisation (of halomethanes, three hydrides and three carbonyls), ωB97M-V is off by a mean of 0.25 eV (2.1%), which passes the limit of 3% that was set beforehand, as do its trends."], "members": [{"member": "e⁻ + HfCpBr → HfBr⁺ + Cp + 2 e⁻ (X = Cp)", "note": "The methods disagree on the spin of HfCpBr: the triplet is lower in r²SCAN-D4, by up to 0.04 eV. The relaxed HfCpBr is taken as the singlet in every method. In ωB97M-V, HfCpBr is a mixture of spins (⟨S²⟩ is 0.48, against 0.00 for a pure singlet), and no energy is corrected for that. Its own record has more doubts.", "ωB97M-V": 11.61, "PBE0-D3(BJ)": 11.59, "r²SCAN-D4": 11.52, "B2GP-PLYP-D3(BJ)": 11.68, "CCSD(T)": 11.65}, {"member": "e⁻ + HfClBr → HfBr⁺ + Cl + 2 e⁻ (X = Cl)", "note": "In ωB97M-V, HfClBr is a mixture of spins (⟨S²⟩ is 0.17, against 0.00 for a pure singlet), and no energy is corrected for that. In ωB97M-V, HfBr⁺ is a mixture of spins (⟨S²⟩ is 0.40, against 0.00 for a pure singlet), and no energy is corrected for that.", "ωB97M-V": 12.23, "PBE0-D3(BJ)": 12.13, "r²SCAN-D4": 12.19, "B2GP-PLYP-D3(BJ)": 12.17, "CCSD(T)": 12.2}, {"member": "e⁻ + HfBr2 → HfBr⁺ + Br + 2 e⁻ (X = Br)", "note": "In ωB97M-V, HfBr2 is a mixture of spins (⟨S²⟩ is 0.19, against 0.00 for a pure singlet), and no energy is corrected for that. In ωB97M-V, HfBr⁺ is a mixture of spins (⟨S²⟩ is 0.40, against 0.00 for a pure singlet), and no energy is corrected for that.", "ωB97M-V": 11.45, "PBE0-D3(BJ)": 11.46, "r²SCAN-D4": 11.53, "B2GP-PLYP-D3(BJ)": 11.53, "CCSD(T)": 11.51}, {"member": "e⁻ + HfBr(NMe2) → HfBr⁺ + NMe2 + 2 e⁻ (X = NMe2, dimethylamido)", "note": "In ωB97M-V, HfBr⁺ is a mixture of spins (⟨S²⟩ is 0.40, against 0.00 for a pure singlet), and no energy is corrected for that.", "ωB97M-V": 10.99, "PBE0-D3(BJ)": 10.93, "r²SCAN-D4": 10.85, "B2GP-PLYP-D3(BJ)": 11.16, "CCSD(T)": 11.22}], "agreement": {"margin": 0.05, "all methods": {"on_each_member's_sign": {"agree": 4, "disagree": 0}, "on_each_pair's_order": {"agree": 5, "disagree": 0, "too_close_to_tell": 1}}, "PBE0-D3(BJ) against ωB97M-V": {"on_each_member's_sign": {"agree": 4, "disagree": 0}, "on_each_pair's_order": {"agree": 6, "disagree": 0}, "mean_difference": -0.0425, "mean_absolute_difference_as_percent_of_the_mean_size": 0.4, "mean_absolute_difference_in_changes_between_members_as_percent_of_their_mean_size": 9.5}, "r²SCAN-D4 against ωB97M-V": {"on_each_member's_sign": {"agree": 4, "disagree": 0}, "on_each_pair's_order": {"agree": 5, "disagree": 0, "too_close_to_tell": 1}, "mean_difference": -0.0475, "mean_absolute_difference_as_percent_of_the_mean_size": 0.8, "mean_absolute_difference_in_changes_between_members_as_percent_of_their_mean_size": 18.3}, "B2GP-PLYP-D3(BJ) against ωB97M-V": {"on_each_member's_sign": {"agree": 4, "disagree": 0}, "on_each_pair's_order": {"agree": 6, "disagree": 0}, "mean_difference": 0.065, "mean_absolute_difference_as_percent_of_the_mean_size": 0.8, "mean_absolute_difference_in_changes_between_members_as_percent_of_their_mean_size": 18.0}, "CCSD(T) against ωB97M-V": {"on_each_member's_sign": {"agree": 4, "disagree": 0}, "on_each_pair's_order": {"agree": 6, "disagree": 0}, "mean_difference": 0.075, "mean_absolute_difference_as_percent_of_the_mean_size": 0.8, "mean_absolute_difference_in_changes_between_members_as_percent_of_their_mean_size": 20.6}}}, {"quantity": "the threshold at 0 K of dissociative attachment, with the electron on what remains, in eV", "methods_and_checks": ["A threshold is the least energy that an electron has to bring for the parts at rest, with no barrier or resonance calculated, and a negative one means that the step gives out energy. Single points in PySCF, in a triple-zeta basis with diffuse functions (quadruple zeta for CCSD(T)), on ωB97X-D3(BJ) structures, with a shared spin–orbit shift and, unless the value is vertical, zero-point energy. A member may never have been made. Each ion has the lowest form that any start reached. Other isomers weren't searched for, and may lie lower. Thresholds of attachment aren't checked against measurements."], "members": [{"member": "e⁻ + HfCpBr → HfBr⁻ + Cp (X = Cp)", "note": "The methods disagree on the spin of HfCpBr: the triplet is lower in r²SCAN-D4, by up to 0.04 eV. The relaxed HfCpBr is taken as the singlet in every method. In ωB97M-V, HfCpBr is a mixture of spins (⟨S²⟩ is 0.48, against 0.00 for a pure singlet), and no energy is corrected for that.", "ωB97M-V": 4.13, "PBE0-D3(BJ)": 4.04, "r²SCAN-D4": 3.98, "B2GP-PLYP-D3(BJ)": 4.22, "CCSD(T)": 4.05}, {"member": "e⁻ + HfClBr → HfBr⁻ + Cl (X = Cl)", "note": "In ωB97M-V, HfClBr is a mixture of spins (⟨S²⟩ is 0.17, against 0.00 for a pure singlet), and no energy is corrected for that.", "ωB97M-V": 4.75, "PBE0-D3(BJ)": 4.58, "r²SCAN-D4": 4.65, "B2GP-PLYP-D3(BJ)": 4.71, "CCSD(T)": 4.61}, {"member": "e⁻ + HfBr2 → HfBr⁻ + Br (X = Br)", "note": "In ωB97M-V, HfBr2 is a mixture of spins (⟨S²⟩ is 0.19, against 0.00 for a pure singlet), and no energy is corrected for that.", "ωB97M-V": 3.98, "PBE0-D3(BJ)": 3.92, "r²SCAN-D4": 3.99, "B2GP-PLYP-D3(BJ)": 4.06, "CCSD(T)": 3.91}, {"member": "e⁻ + HfBr(NMe2) → HfBr⁻ + NMe2 (X = NMe2, dimethylamido)", "ωB97M-V": 3.51, "PBE0-D3(BJ)": 3.38, "r²SCAN-D4": 3.31, "B2GP-PLYP-D3(BJ)": 3.69, "CCSD(T)": 3.63}], "agreement": {"margin": 0.05, "all methods": {"on_each_member's_sign": {"agree": 4, "disagree": 0}, "on_each_pair's_order": {"agree": 5, "disagree": 0, "too_close_to_tell": 1}}, "PBE0-D3(BJ) against ωB97M-V": {"on_each_member's_sign": {"agree": 4, "disagree": 0}, "on_each_pair's_order": {"agree": 6, "disagree": 0}, "mean_difference": -0.112, "mean_absolute_difference_as_percent_of_the_mean_size": 2.7, "mean_absolute_difference_in_changes_between_members_as_percent_of_their_mean_size": 9.6}, "r²SCAN-D4 against ωB97M-V": {"on_each_member's_sign": {"agree": 4, "disagree": 0}, "on_each_pair's_order": {"agree": 5, "disagree": 0, "too_close_to_tell": 1}, "mean_difference": -0.11, "mean_absolute_difference_as_percent_of_the_mean_size": 2.8, "mean_absolute_difference_in_changes_between_members_as_percent_of_their_mean_size": 17.6}, "B2GP-PLYP-D3(BJ) against ωB97M-V": {"on_each_member's_sign": {"agree": 4, "disagree": 0}, "on_each_pair's_order": {"agree": 6, "disagree": 0}, "mean_difference": 0.0775, "mean_absolute_difference_as_percent_of_the_mean_size": 2.4, "mean_absolute_difference_in_changes_between_members_as_percent_of_their_mean_size": 17.3}, "CCSD(T) against ωB97M-V": {"on_each_member's_sign": {"agree": 4, "disagree": 0}, "on_each_pair's_order": {"agree": 6, "disagree": 0}, "mean_difference": -0.0425, "mean_absolute_difference_as_percent_of_the_mean_size": 2.5, "mean_absolute_difference_in_changes_between_members_as_percent_of_their_mean_size": 20.4}}}]}